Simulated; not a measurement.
{"formula": "Tl2ZnSnCl6", "space_group": "P1", "property": "band gap", "method": {"name": "HSE06, without phonons or spin–orbit coupling, but for the values that name the coupling", "program": "dft", "known_error": "In our tests on ten halides of Tl or Pb, HSE06 without spin–orbit coupling missed the measured gap by 0.3 eV on average, either way."}, "notes": ["HSE06's band edges were sought on its k-mesh, at points where the ground state's bands lie at or near their edges, and where its own levels pointed to a narrower gap. So a place that symmetry doesn't fix is usually taken from those bands, and is only rough.", "The change that spin–orbit coupling makes to the gap is from HSE06 made self-consistent with it.", "In our tests on five halides of Tl or Pb, HSE06's gap with the coupling was 0.4 to 1.0 eV narrower than the measured one.", "Coordinates of k are in the reciprocal axes of the conventional cell."], "caution": "The crystal's structure or ground state is in some doubt; see the notes after the results.", "structure": {"cell": {"a": 5.76, "b": 8.489, "c": 6.902, "alpha": 111.08, "beta": 90.77, "gamma": 112.92}, "sites": [["Tl", "1a", 0, 0, 0], ["Tl", "1a", 0.2359, 0.5877, 0.6948], ["Zn", "1a", 0.5143, 0.6236, 0.2337], ["Sn", "1a", 0.599, 0.21, 0.574], ["Cl", "1a", 0.1134, 0.4135, 0.1962], ["Cl", "1a", 0.1351, 0.1533, 0.5393], ["Cl", "1a", 0.4599, 0.88, 0.2268], ["Cl", "1a", 0.5252, 0.0388, 0.8119], ["Cl", "1a", 0.6966, 0.5506, -0.0532], ["Cl", "1a", 0.7518, 0.6727, 0.5249]], "relaxed_in": "r²SCAN+rVV10", "starting_structure": "a calculated one from the Alexandria database"}, "values": {"band_gap_eV": 3.8, "gap_type": "indirect, but nearly direct", "valence_top_at": "zone-boundary point k = (0.5, −0.5, 0)", "conduction_bottom_at": "near k = (0.44, −0.71, 0.2)", "least_direct_gap_eV": 3.82, "least_direct_gap_at": "near k = (−0.53, 0.33, 0.17)", "band_gap_with_spin_orbit_eV": 3.62, "least_direct_gap_with_spin_orbit_eV": 3.64}, "ground_state": {"method": "r²SCAN+rVV10", "program": "dft", "energy_above_hull_meV_per_atom": 31, "band_gap_eV": 3.33, "band_gap_with_spin_orbit_eV": 3.14, "magnetic_order": "none"}, "notes_on_the_results": {"notes": ["At their nearest, the two edges' k-points lie 0.23 Å⁻¹ apart.", "The remaining notes are on the crystal's structure and ground state.", "The crystal's relaxation moved far from the starting structure."]}, "run_times": {"this_property": ["HSE06 single point with band energies, 2 runs (10 atoms): 21 s (18 k-points, bands at 5 k-points) and 36 s (36 k-points, bands at 8 k-points) on 16 vCPUs (Intel Xeon).", "HSE06+SOC single point with band energies (10 atoms, 18 k-points, bands at 5 k-points): 3.2 min on 16 vCPUs (Intel Xeon).", "Together these used 67 vCPU-minutes."]}}